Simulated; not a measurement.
{"title": "On chlorinated monoclinic HfO₂(-111), with 9.2 Cl per nm², one Hf atom takes 2 CNCH₃", "sort": "ligand addition", "process": "A model of a step in thermal atomic layer etching. Materials and reagents are varied systematically, so this pair needn't be a known or workable etch.", "surface": "chlorinated monoclinic HfO₂(-111), with 9.2 Cl per nm². The reacting atom is one of the top Hf atoms, chosen for its bonds to Cl. As prepared it has 4 O and 3 Cl as neighbours, of which no Cl is terminal. But the starting surface here is a rebuilt form that a search found, 0.76 eV below the prepared one in r²SCAN+rVV10, in which the Hf atom has already come out onto the surface, 3.2 Å from its site, and has 5 Cl and 1 O as neighbours. Some O and Cl have also changed sites.", "notation": "Each energy is that of its equation's right side less the left, so it's negative where energy is released. What isn't in square brackets is a gas.", "series": [{"series": "On chlorides, heavier halides and chlorinated surfaces, a metal atom takes 2 CNCH₃", "what_changes": "the surface", "here": "chlorinated monoclinic HfO₂(-111), with 9.2 Cl per nm²"}, {"series": "On chlorinated monoclinic HfO₂(-111), with 9.2 Cl per nm², one Hf atom takes 2 of a neutral base", "what_changes": "the ligand", "here": "CNCH₃"}, {"series": "On chlorinated monoclinic HfO₂(-111), with 9.2 Cl per nm², one Hf atom takes one CNCH₃ after another", "what_changes": "their number", "here": 2}], "method": {"slab": "The slab was cut from the bulk crystal, with 3 trilayers, of which the lowest is held. Some of the top layer's O were each exchanged for two Cl, at places that were sought with the learned potential PET-MAD and ranked in r²SCAN+rVV10. Its back has the same ending, which is held too. For this record DFT relaxed all but the 42 held atoms of the slab's 120 (Hf₃₆O₆₀Cl₂₄), in a periodic cell of 11.87 by 12.09 Å at 114° (1.31 nm²) that is 30 Å high.", "dft": "Plane-wave PAW DFT in our DFT code, with a cutoff of 570 eV (around which the plane waves fade out), the Γ point alone, Gaussian smearing of 0.02 eV and a dipole correction. Each gas is one molecule in a box, at the same cutoff. Structures were converged on r²SCAN+rVV10's own forces, to 0.03 eV/Å unless a doubt says otherwise, by our optimiser, in which a learned potential only chooses the next point. Each energy is then a single point with a search for lower electronic states, magnetic ones included. The values in HSE06-D3(BJ), rev-vdW-DF2, RPBE and ωB97M-V are such single points on r²SCAN+rVV10's structures, and not those methods' own minima or saddles. RPBE has no dispersion term, so can put a state that dispersion binds, as it does a large adsorbed molecule, far too high.", "search": "Each changed surface was searched with the potential PET-MAD-S 1.6, learned from r²SCAN without spin, with D3(BJ) added, in 288 to 576 relaxations from random starts, short hot dynamics, ligands placed anew and hops of anions. Only forms in which every ligand is whole and bonded to the reacting atom, and no other metal atom has moved by over 1.6 Å, were counted. Those counts include a deeper search, from new starts and with more moves of anions, for the starting surface, the surface with 1 CNCH₃ on its Hf atom, the surface with 2 CNCH₃ on its Hf atom and the surface without its Hf atom and 4 Cl. The prepared surface stays the start unless DFT puts another form over 0.1 eV lower. The vacancy was also searched without the limit on moves, which gained 0.1 eV at most. More starts were then made from these states' forms and their relatives' (with other ligands, or more or fewer, on this slab or a like one), and most were first relaxed and ranked with a second learned potential. Such a start led DFT to the given form of [the starting surface]. This record's counts and times leave out that ranking, and the starts that weren't kept. Molecules' shapes and spins were searched with the learned potential OrbMol-v2. DFT relaxed the lowest one or few of each, and its own lowest is given. A lower form may exist."}, "known_errors": ["This sort of step hasn't been checked against measurements on surfaces.", "A search with twice the effort and another seed led DFT to a form of one of the changed surfaces over 0.1 eV lower in 11 of 46 repeated cases (by up to 1.33 eV). Those repeats were made without any deeper search. On halides, slabs with 1.5 to 2.1 times the atoms changed 12 cases' energies by 0.076 eV on average (2.1% of their mean size), and by at most 0.22. VASP, on the same structures and where it found the same total moments, changed 26 cases' energies by 0.035 eV on average (1.3% of their mean size), and by at most 0.18. A finer k-mesh changed 24 cases' energies by 0.007 eV on average (0.2% of their mean size), and by at most 0.08.", "With two or more ligands on the atom, one search alone can miss a far lower form. ", "Molecules and crystals passed our check of the changes between like cases, against measured or tabulated enthalpies, which include the vibrations that these energies lack. r²SCAN+rVV10's mean errors, with their shares of the enthalpies' mean size, were 0.17 eV (5%) for 19 sublimations of halides, 0.10 eV (9%) for 13 gaseous dimers and adducts, 0.31 eV (33%) for 9 gas reactions that each exchange two to four F for Cl (half of it from InF₃ alone) and 0.33 eV (35%) for 4 reactions that form gaseous acetylacetonates. In the first two groups its values mostly lie above the enthalpies. On r²SCAN+rVV10's structures the four shares were 4, 8, 50 and 52% in HSE06-D3(BJ); 11, 10, 39 and 46% in rev-vdW-DF2; 43, 42, 41 and 53% in RPBE; 4, 5, 35 and 24% in ωB97M-V.", "Energies are electronic ones, extrapolated to no smearing, with no zero-point, thermal or entropy terms and no spin–orbit coupling. They hold for this slab and coverage, and the slab's size wasn't varied for this case.", "These are differences between minima. No barrier was calculated, nor any decomposition of the ligands, and each gas is the one written molecule, though some would condense or form larger ones."], "doubts": ["Its Cl are crowded, as close as about 3 Å, so taking one off also releases strain."], "values": [{"quantity": "energy to take up the last ligand", "definition": "[the surface with 1 CNCH₃ on its Hf atom] + CNCH₃ → [the surface with 2 CNCH₃ on its Hf atom]", "eV": {"r²SCAN+rVV10": -0.85, "HSE06-D3(BJ)": -0.91, "rev-vdW-DF2": -0.75, "RPBE": 0.3, "ωB97M-V": -0.75}, "agreement": "The 4 methods with dispersion agree on the sign, and span 0.16 eV, or 19% of r²SCAN+rVV10's value. RPBE, without dispersion, has the opposite sign to r²SCAN+rVV10."}, {"quantity": "energy for the atom to leave with its ligands", "definition": "[the surface with 2 CNCH₃ on its Hf atom] → [the surface without its Hf atom and 4 Cl] + HfCl₄(CNCH₃)₂", "eV": {"r²SCAN+rVV10": 2.19, "HSE06-D3(BJ)": 2.53, "rev-vdW-DF2": 1.76, "RPBE": -1.04, "ωB97M-V": 2.41}, "agreement": "The 4 methods with dispersion agree on the sign, and span 0.77 eV, or 35% of r²SCAN+rVV10's value. RPBE, without dispersion, has the opposite sign to r²SCAN+rVV10."}, {"quantity": "energy for the atom to leave as its plain halide", "definition": "[the starting surface] → [the surface without its Hf atom and 4 Cl] + HfCl₄", "eV": {"r²SCAN+rVV10": 2.27, "HSE06-D3(BJ)": 2.53, "rev-vdW-DF2": 1.85, "RPBE": 0.02, "ωB97M-V": 2.51}, "agreement": "The 4 methods with dispersion agree on the sign, and span 0.68 eV, or 30% of r²SCAN+rVV10's value."}, {"quantity": "energy of the whole removal from this site", "definition": "[the starting surface] + 2 CNCH₃ → [the surface without its Hf atom and 4 Cl] + HfCl₄(CNCH₃)₂", "eV": {"r²SCAN+rVV10": 0.64, "HSE06-D3(BJ)": 0.94, "rev-vdW-DF2": 0.36, "ωB97M-V": 1.0}}], "notes": ["In the search for the surface with 2 CNCH₃ on its Hf atom, the learned potential met a form 0.14 eV below its own lowest, in which a ligand was no longer bonded to the reacting atom, and which DFT didn't calculate. That form was passed over, so the state may be metastable.", "With 2 CNCH₃, 1 of the surface's own O has changed site. That state's energy includes this, on which the methods can differ much.", "With 2 CNCH₃, the Hf atom has moved 3.4 Å from its place in the rebuilt surface.", "Around the vacancy, 1 of the surface's own O has changed site. That state's energy includes this, on which the methods can differ much."], "states": {"about": "All of these are r²SCAN+rVV10's, unless a key names another method. An atom's number is its place in the cell, and a bonded neighbour is any atom within about 1.3 times the sum of the covalent radii. A slab's gap and edges are those of the whole thin slab at its k-points, surface states and underside included, so they aren't the material's own. Where a molecule has no bound empty level, its LUMO is a state of its box. The dipole is the whole cell's, and is positive where its positive end is on top. Numbers differ from state to state. Positions are those of the reacting atom, its ligands and their bonded neighbours, or of the atoms around a vacancy, with the vacuum along +z.", "each": [{"state": "the starting surface", "formula": "Hf₃₆O₆₀Cl₂₄", "other_starts_relaxed_by_dft_lie_higher_by_eV": [0.72, 0.72, 0.75, 0.76], "bonded_neighbours_Å": {"Hf107": "O104 2.06, Cl109 2.29, Cl110 2.34, Cl120 2.50, Cl114 2.52, Cl116 2.86"}, "bonds_that_tie_it_to_the_surface_Å": {"Hf107": [2.06, 2.5, 2.52, 2.86]}, "bader_charges_e": {"Hf107": 2.5}, "gap_eV": {"r²SCAN+rVV10": 3.55, "HSE06-D3(BJ)": 4.51}, "band_edges_from_the_vacuum_eV": {"r²SCAN+rVV10": {"highest_filled": -7.9, "lowest_empty": -4.36}, "HSE06-D3(BJ)": {"highest_filled": -8.5, "lowest_empty": -4.0}}, "dipole_e_Å": -0.1, "positions_Å": "O104 6.71 9.08 15.71; Hf107 6.29 8.54 17.65; Cl109 7.94 8.76 19.23; Cl110 4.61 7.65 19.00; Cl114 7.03 6.25 16.92; Cl116 3.93 8.69 16.04; Cl120 5.54 10.93 17.63"}, {"state": "the surface with 1 CNCH₃ on its Hf atom", "formula": "Hf₃₆C₂H₃NO₆₀Cl₂₄", "other_starts_relaxed_by_dft_lie_higher_by_eV": [0.07, 0.09, 0.93], "bonded_neighbours_Å": {"Hf107": "O104 2.07, Cl113 2.33, Cl111 2.38, Cl114 2.50, Cl115 2.73, C121 2.33"}, "bonds_that_tie_it_to_the_surface_Å": {"Hf107": [2.07, 2.5, 2.73]}, "ligands'_bonds_to_metal_atoms_Å": ["CNCH₃: C121–Hf107 2.33"], "rise_from_its_starting_place_Å": 0.32, "bader_charges_e": {"Hf107": 2.53, "C121": 0.86, "sum over the ligands": 0.08}, "gap_eV": {"r²SCAN+rVV10": 3.65, "HSE06-D3(BJ)": 4.64}, "dipole_e_Å": 0.51}, {"state": "the surface with 2 CNCH₃ on its Hf atom", "formula": "Hf₃₆C₄H₆N₂O₆₀Cl₂₄", "other_starts_relaxed_by_dft_lie_higher_by_eV": [0.02, 0.27, 2.09, 2.42], "bonded_neighbours_Å": {"Hf107": "O104 2.02, C121 2.34, C127 2.37, Cl110 2.38, Cl114 2.46, Cl117 2.61, Cl118 2.68"}, "bonds_that_tie_it_to_the_surface_Å": {"Hf107": [2.02, 2.46, 2.61, 2.68]}, "ligands'_bonds_to_metal_atoms_Å": ["CNCH₃: C121–Hf107 2.34", "CNCH₃: C127–Hf107 2.37"], "rise_from_its_starting_place_Å": 0.15, "bader_charges_e": {"Hf107": 2.53, "C121": 0.87, "C127": 0.87, "sum over the ligands": 0.18}, "gap_eV": {"r²SCAN+rVV10": 3.33, "HSE06-D3(BJ)": 4.27}, "band_edges_from_the_vacuum_eV": {"r²SCAN+rVV10": {"highest_filled": -6.32, "lowest_empty": -2.99}, "HSE06-D3(BJ)": {"highest_filled": -6.9, "lowest_empty": -2.63}}, "dipole_e_Å": 0.91, "positions_Å": "O104 3.59 9.44 15.89; Hf107 3.24 10.00 17.80; Cl110 2.50 10.37 20.03; Cl114 5.40 11.17 17.66; Cl117 2.47 12.41 17.19; Cl118 0.72 9.84 16.89; C121 4.90 8.62 18.71; N122 5.83 8.09 19.16; C123 7.07 7.59 19.62; H124 7.32 8.09 20.55; H125 6.99 6.51 19.77; H126 7.83 7.78 18.86; C127 2.35 7.84 18.20; N128 1.90 6.83 18.50; C129 1.31 5.60 18.88; H130 2.04 4.80 18.74; H131 0.43 5.42 18.26; H132 1.01 5.66 19.92"}, {"state": "CNCH₃", "formula": "C₂H₃N", "bader_charges_e": {"C1": 0.94}}, {"state": "the surface without its Hf atom and 4 Cl", "formula": "Hf₃₅O₆₀Cl₂₀", "other_starts_relaxed_by_dft_lie_higher_by_eV": [0.0, 0.34, 0.34, 0.5], "bonded_neighbours_Å": {"Cl115": "Hf94 2.48, Hf101 2.60", "O104": "Hf88 1.93, Hf101 1.98", "Hf101": "O104 1.98, O98 1.98, O77 2.00, O93 2.15, O87 2.29, Cl115 2.60", "Hf94": "O99 2.06, O85 2.11, O82 2.12, O93 2.16, O73 2.22, Cl115 2.48, Cl111 2.68", "Cl108": "Hf59 2.53, Hf89 2.55", "Cl109": "Hf95 2.54, Hf100 2.62", "Hf89": "O105 2.04, O80 2.05, O85 2.20, O83 2.25, O71 2.34, Cl114 2.38, Cl108 2.55", "Hf88": "O104 1.93, O84 2.08, O92 2.14, O79 2.20, O72 2.24, O87 2.26, Cl113 2.69"}, "gap_eV": {"r²SCAN+rVV10": 3.48, "HSE06-D3(BJ)": 4.45}, "dipole_e_Å": 0.34, "positions_Å": "Hf88 2.24 9.04 14.48; Hf89 7.80 5.41 14.71; Hf94 8.46 9.37 14.71; Hf101 5.12 10.62 14.81; O104 3.85 9.27 15.52; Cl108 5.81 6.82 13.96; Cl109 3.71 5.14 16.27; Cl115 6.57 9.03 16.29"}, {"state": "HfCl₄(CNCH₃)₂", "formula": "HfC₄H₆N₂Cl₄", "bonded_neighbours_Å": {"Hf1": "Cl4 2.35, Cl3 2.36, Cl5 2.41, Cl2 2.41, C12 2.39, C6 2.39"}, "bader_charges_e": {"Hf1": 2.47, "Cl2": -0.66, "Cl3": -0.64, "Cl4": -0.64, "Cl5": -0.66, "C6": 0.9, "C12": 0.9}, "homo_lumo_gap_eV": {"r²SCAN+rVV10": 4.23, "HSE06-D3(BJ)": 5.17}, "positions_Å": "Hf1 8.54 10.38 10.85; Cl2 8.97 11.79 8.95; Cl3 6.20 10.61 10.89; Cl4 9.39 11.82 12.51; Cl5 8.69 8.33 12.08; C6 8.20 8.81 9.08; N7 7.93 8.06 8.24; C8 7.54 7.15 7.23; H9 7.37 6.17 7.67; H10 6.63 7.51 6.76; H11 8.33 7.09 6.48; C12 10.82 9.80 10.40; N13 11.95 9.60 10.26; C14 13.33 9.38 10.12; H15 13.79 10.24 9.63; H16 13.50 8.49 9.52; H17 13.78 9.25 11.10"}, {"state": "HfCl₄", "formula": "HfCl₄", "bonded_neighbours_Å": {"Hf1": "Cl5 2.30, Cl4 2.30, Cl2 2.30, Cl3 2.30"}, "bader_charges_e": {"Hf1": 2.39, "Cl5": -0.6}}]}, "run_times": ["r²SCAN+rVV10 relaxation in our DFT code, with the learned potential PET-MAD choosing the steps, 26 runs (115 to 132 atoms): 49 to 286 s each on 16 vCPUs (AMD EPYC, AMD EPYC 9755, Intel Xeon).", "r²SCAN+rVV10 single point in our DFT code, with a search for lower electronic states, 26 runs (115 to 132 atoms): 109 to 827 s each on 16 vCPUs (AMD EPYC, AMD EPYC 9755, Intel Xeon).", "search for low forms with the learned potential PET-MAD and D3(BJ), 6 runs (115 to 132 atoms): 1,707 to 5,316 s each on 16 vCPUs (AMD EPYC, Intel Xeon).", "search for low forms with the learned potential PET-MAD and D3(BJ), 3 runs (115 to 120 atoms): 1,703 to 2,134 s each on 32 vCPUs (AMD EPYC, Intel Xeon).", "rev-vdW-DF2 single point in our DFT code, with a search for lower electronic states, 5 runs (115 to 132 atoms): 59 to 261 s each on 16 vCPUs (AMD EPYC, AMD EPYC 9755, Intel Xeon).", "RPBE single point in our DFT code, with a search for lower electronic states, 5 runs (115 to 132 atoms): 42 to 152 s each on 16 vCPUs (AMD EPYC, AMD EPYC 9755).", "HSE06-D3(BJ) single point in our DFT code, with a search for lower electronic states, 2 runs (120 to 132 atoms): 22 to 25 s each on one H100.", "ωB97M-V single point in our DFT code, with a search for lower electronic states, 3 runs (120 to 132 atoms): 72 to 93 s each on one H100.", "HSE06-D3(BJ) single point in our DFT code, with a search for lower electronic states, 2 runs (115 to 126 atoms): 547 to 1,787 s each on 16 vCPUs (AMD EPYC, Intel Xeon).", "a run of our DFT code that needed more memory (126 atoms): 1,895 s on 16 vCPUs (AMD EPYC 9755).", "search for a molecule's low forms with the learned potential OrbMol-v2, 3 runs (5 to 17 atoms): 9 to 49 s each on 8 vCPUs (AMD EPYC, Intel Xeon).", "r²SCAN+rVV10 relaxation of a molecule in our DFT code, with the learned potential OrbMol-v2 choosing the steps, 3 runs (5 to 17 atoms): 17 to 65 s each on 16 vCPUs (AMD EPYC, Intel Xeon).", "r²SCAN+rVV10 single point of a molecule in our DFT code, with a search for lower electronic states, 2 runs (5 to 6 atoms): 38 to 41 s each on 8 vCPUs (AMD EPYC).", "rev-vdW-DF2 single point of a molecule in our DFT code, with a search for lower electronic states, 2 runs (5 to 6 atoms): 23 to 28 s each on 8 vCPUs (AMD EPYC).", "RPBE single point of a molecule in our DFT code, with a search for lower electronic states, 2 runs (5 to 6 atoms): 12 to 14 s each on 8 vCPUs (AMD EPYC).", "HSE06-D3(BJ) single point of a molecule in our DFT code, with a search for lower electronic states (6 atoms): 60 s on 8 vCPUs (AMD EPYC).", "a run of our DFT code that needed more memory (6 atoms): 106 s on 8 vCPUs (AMD EPYC).", "ωB97M-V single point of a molecule in our DFT code, with a search for lower electronic states (6 atoms): 123 s on 16 vCPUs (AMD EPYC).", "HSE06-D3(BJ) single point in our DFT code, with a search for lower electronic states (115 atoms): 23 s on one H200.", "ωB97M-V single point in our DFT code, with a search for lower electronic states (115 atoms): 60 s on one H200.", "r²SCAN+rVV10 single point of a molecule in our DFT code, with a search for lower electronic states (17 atoms): 142 s on 16 vCPUs (Intel Xeon 6975P-C).", "rev-vdW-DF2 single point of a molecule in our DFT code, with a search for lower electronic states (17 atoms): 51 s on 16 vCPUs (Intel Xeon 6975P-C).", "RPBE single point of a molecule in our DFT code, with a search for lower electronic states (17 atoms): 28 s on 16 vCPUs (AMD EPYC).", "HSE06-D3(BJ) single point of a molecule in our DFT code, with a search for lower electronic states, 2 runs (5 to 17 atoms): 12 to 20 s each on one H100.", "ωB97M-V single point of a molecule in our DFT code, with a search for lower electronic states (17 atoms): 28 s on one H100.", "ωB97M-V single point of a molecule in our DFT code, with a search for lower electronic states (5 atoms): 16 s on one H200.", "ωB97M-V single point in our DFT code, with a search for lower electronic states (115 atoms): 2,744 s on 16 vCPUs (AMD EPYC)."]}